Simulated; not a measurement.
{"formula": "Y2Ni4RhSi3", "space_group": "P-4m2", "property": "orbital make-up of the electronic states", "method": {"name": "r²SCAN, with Löwdin's projections of the states", "program": "our DFT code", "known_error": "In our tests on 61 crystals, our DFT code and VASP agreed within 0.05 eV on a centre and 1 point on a share nine times in ten, but another choice of orbitals often changes a share by 10 to 60% of itself, and typically moves a centre by 0.1 eV, or by 0.3 for an early metal's d and 0.7 for a metal's p."}, "notes": ["Our DFT code projects the states on free atoms' orbitals, made orthogonal by Löwdin's method, and our own script averages over energy, so counts and shares are approximate.", "A shell's centre is the mean energy of the middle 80% of its filled states, over all its element's atoms, and its marks are the means around their 10% and 90% points. Its count includes its share of the bonds, so a formally empty shell has one too.", "Energies are from the Fermi level, and states are counted down to −12 eV, or −17 for Y 4d and Si 3p. A shell may have gaps between its marks, so its centre is a mean and needn't be a level. Weight in a distant band can pull a mark far out, and the centre too.", "Densities of states are of both spins, and are converged to about 5%, except beside narrow peaks and in dips. Those at the Fermi level are averaged over about 0.1 eV, so beside a steep edge they take in its tail.", "The rest of the states lies in shells that aren't named, such as most elements' outer s, or in no orbital, as between the atoms. Most metals' empty p shells aren't projected on, so their neighbours' counts and shares take in part of that weight.", "The d shell of Y is wide enough to take in part of the neighbours' states, so its weight in the filled states and at the Fermi level can be too high."], "structure": {"cell": {"a": 3.903, "c": 9.814}, "sites": [["Y", "2g", 0, 0.5, 0.2482], ["Ni", "1a", 0, 0, 0], ["Ni", "1b", 0.5, 0.5, 0], ["Ni", "2g", 0, 0.5, 0.6449], ["Rh", "1c", 0.5, 0.5, 0.5], ["Si", "1d", 0, 0, 0.5], ["Si", "2g", 0, 0.5, 0.876]], "relaxed_in": "r²SCAN", "starting_structure": "a calculated one from the Alexandria database"}, "values": {"filled_shells": {"Y 4d": {"electrons_per_atom": 2.2, "centre_eV": -2.87, "lower_mark_eV": -7.4, "upper_mark_eV": -0.4}, "Ni 3d": {"electrons_per_atom": 8.9, "centre_eV": -2.34, "lower_mark_eV": -3.9, "upper_mark_eV": -0.9}, "Rh 4d": {"electrons_per_atom": 8.4, "centre_eV": -2.84, "lower_mark_eV": -4.7, "upper_mark_eV": -0.5}, "Si 3p": {"electrons_per_atom": 3.1, "centre_eV": -3.69, "lower_mark_eV": -5.6, "upper_mark_eV": -0.9}}, "states_at_the_fermi_level_per_eV_per_atom": 0.76, "mean_states_per_eV_per_atom_in_ranges_from_the_fermi_level": {"−1.5 to 0 eV": 0.87, "−0.3 to 0 eV": 0.91, "0 to 0.3 eV": 0.66, "0 to 1.5 eV": 0.5}, "shares_at_the_fermi_level_percent": {"Ni 3d": 40, "Si 3p": 18, "Rh 4d": 16, "Y 4d": 16, "the rest": 9}, "states_at_the_fermi_level_per_eV_per_atom_of_its_element": {"Y 4d": 0.6, "Ni 3d": 0.76, "Rh 4d": 1.24, "Si 3p": 0.46}}, "ground_state": {"method": "r²SCAN", "program": "our DFT code", "energy_above_hull_meV_per_atom": 100, "magnetic_order": "none"}, "notes_on_the_results": {"notes": ["Within 1.5 eV of the Fermi level the density of states, per eV and atom and averaged over about 0.1 eV, is highest (1.52) at −1.35 eV. Within 1.5 eV of the Fermi level it is lowest (0.34) at +1.30 eV."]}, "run_times": {"this_property": ["Our DFT code, r²SCAN single point with density of states (10 atoms, 324 k-points, 2,023-point k-mesh for the density of states): 39 s on 16 vCPUs (Intel Xeon)."]}}